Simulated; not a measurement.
{"formula": "ScCl", "space_group": "R-3m", "property": "one free layer's structure and bands, and the energy to peel it off the crystal", "method": {"name": "r²SCAN+rVV10", "program": "dft", "known_error": "Layers with moments or a Hubbard U are all but untested against measurement, and in our tests of r²SCAN+rVV10 on others its exfoliation energies lay within the wide scatter of measurements for three crystals and 35% under the one measurement for a fourth, and of gapless layers only graphene has been compared, whose work function it put 0.3 eV too low."}, "notes": ["The layer's values leave out spin–orbit coupling.", "The free layer keeps the order of spins that it has within the crystal, and no other was tried.", "Without a Hubbard U, r²SCAN can turn an insulating oxide or halide with moments into a metal, so the real layer may have a gap.", "The shortest contact between the crystal's layers is Cl–Cl.", "The layer was relaxed with about 14 Å of vacuum between its images, keeping its symmetry, and wasn't tested for distortions or unstable vibrations. Its cell is converged to about 0.3% by its stress, with any steps made between relaxations in fixed cells.", "The space group and the ground state are the bulk crystal's, as are the sizes of the errors in the later notes, though their warnings about the method hold for the layer too.", "The remaining notes are on the crystal's structure and ground state.", "Without a U, r²SCAN+rVV10 can turn an insulating oxide or halide with moments into a metal.", "r²SCAN+rVV10 can give a metal moments that are too large, or that the real one lacks, and can choose the wrong order."], "caution": "The crystal's structure or ground state is in some doubt; see the notes after the results.", "structure": {"free_layer": {"layer_group_in_its_standard_setting": "p-3m1", "cell": {"a": 3.459, "b": 3.459, "gamma": 120.0}, "columns": ["element", "x", "y", "height_Å", "moment_within_its_sphere_μB"], "atoms": [["Sc", 0.3333, 0.6667, -1.257, 0.39], ["Sc", 0.6667, 0.3333, 1.257, 0.39], ["Cl", 0.0, 0.0, -2.889, 0.01], ["Cl", 0.0, 0.0, 2.889, 0.01]], "relaxed_in": "r²SCAN+rVV10"}, "bulk_crystal": {"cell": {"a": 3.459, "c": 26.536}, "sites": [["Sc", "6c", 0, 0, 0.214], ["Cl", "6c", 0, 0, 0.3913]], "relaxed_in": "r²SCAN+rVV10", "starting_structure": "a calculated one from the Materials Project"}}, "values": {"exfoliation_energy_meV_per_Å2": 15.0, "exfoliation_energy_meV_per_atom": 39, "layer_band_gap_eV": 0.0, "layer_states_at_fermi_level_per_eV_per_atom": 0.63, "layer_work_function_eV": 4.15, "layer_magnetic_order": "ferromagnetic", "layer_net_moment_μB_per_formula_unit": 0.85, "layer_thickness_between_outermost_nuclei_Å": 5.78, "layer_strain_when_freed_percent": 0.0, "layer_spacing_in_the_crystal_Å": 8.85, "shortest_contact_between_layers_Å": 3.67}, "ground_state": {"method": "r²SCAN+rVV10", "program": "dft", "energy_above_hull_meV_per_atom": 0, "magnetic_order": "ferromagnetic", "kind_of_order_is_decided_in_this_method": false}, "notes_on_the_results": {"notes": ["The remaining notes are on the crystal's structure and ground state.", "The magnetic order is undecided, since the lowest states are too close to rank with confidence."]}, "run_times": {"this_property": ["r²SCAN+rVV10 single point, 4 runs (4 atoms, 2,048 k-points, spin-polarised): 7 to 35 s each on 16 vCPUs (AMD EPYC), summing to 84 s.", "r²SCAN+rVV10 single point, 2 runs (4 atoms, 256 k-points, spin-polarised, cell with vacuum): 13 to 14 s each on 4 vCPUs (AMD EPYC).", "r²SCAN+rVV10 relaxation in a fixed cell (4 atoms, 256 k-points, spin-polarised, cell with vacuum, 3 steps): 7 s on 16 vCPUs (AMD EPYC).", "r²SCAN+rVV10 single point with band energies, 2 runs (4 atoms, 256 k-points, spin-polarised, cell with vacuum): 11 s (bands at 112 k-points) and 16 s (bands at 168 k-points) on 16 vCPUs (AMD EPYC).", "r²SCAN+rVV10 single point with band energies (4 atoms, 256 k-points, bands at 43 k-points, spin-polarised, cell with vacuum): 16 s on 4 vCPUs (AMD EPYC).", "Together these used 34 vCPU-minutes."]}}